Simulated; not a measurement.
{"formula": "Ca2Ni3Cu4", "space_group": "Fmmm", "property": "orbital make-up of the electronic states", "method": {"name": "r²SCAN, with Löwdin's projections of the states", "program": "our DFT code", "known_error": "In our tests on 61 crystals, our DFT code and VASP agreed within 0.05 eV on a centre and 1 point on a share nine times in ten, but another choice of orbitals often changes a share by 10 to 60% of itself, and typically moves a centre by 0.1 eV, or by 0.3 for an early metal's d and 0.7 for a metal's p."}, "notes": ["Our DFT code projects the states on free atoms' orbitals, made orthogonal by Löwdin's method, and our own script averages over energy, so counts and shares are approximate.", "A shell's centre is the mean energy of the middle 80% of its filled states, over all its element's atoms, and its marks are the means around their 10% and 90% points. Its count includes its share of the bonds, so a formally empty shell has one too.", "Energies are from the Fermi level, and states are counted down to −12 eV. A shell may have gaps between its marks, so its centre is a mean and needn't be a level. Weight in a distant band can pull a mark far out, and the centre too.", "Densities of states are of both spins, and are converged to about 5%, except beside narrow peaks and in dips. Those at the Fermi level are averaged over about 0.1 eV, so beside a steep edge they take in its tail.", "The rest of the states lies in shells that aren't named, such as most elements' outer s, or in no orbital, as between the atoms. Most metals' empty p shells aren't projected on, so their neighbours' counts and shares take in part of that weight.", "The empty d shell of Ca is projected on for the shares, and not for the counts.", "The d shell of Ca is wide enough to take in part of the neighbours' states, so its weight at the Fermi level can be too high."], "structure": {"cell": {"a": 4.814, "b": 8.794, "c": 12.431}, "sites": [["Ca", "8i", 0, 0, 0.3683], ["Ni", "4a", 0, 0, 0], ["Ni", "8e", 0.25, 0.25, 0], ["Cu", "16m", 0, 0.181, 0.1647]], "relaxed_in": "r²SCAN", "starting_structure": "a calculated one from the Alexandria database"}, "values": {"filled_shells": {"Ni 3d": {"electrons_per_atom": 9.0, "centre_eV": -1.59, "lower_mark_eV": -3.3, "upper_mark_eV": -0.5}, "Cu 3d": {"electrons_per_atom": 9.8, "centre_eV": -2.98, "lower_mark_eV": -3.9, "upper_mark_eV": -1.8}}, "states_at_the_fermi_level_per_eV_per_atom": 0.45, "mean_states_per_eV_per_atom_in_ranges_from_the_fermi_level": {"−1.5 to 0 eV": 1.4, "−0.3 to 0 eV": 0.55, "0 to 0.3 eV": 0.41, "0 to 1.5 eV": 0.42}, "shares_at_the_fermi_level_percent": {"Ni 3d": 52, "Ca 3d": 12, "Cu 3d": 8, "the rest": 29}, "states_at_the_fermi_level_per_eV_per_atom_of_its_element": {"Ca 3d": 0.24, "Ni 3d": 0.7, "Cu 3d": 0.082}}, "ground_state": {"method": "r²SCAN", "program": "our DFT code", "energy_above_hull_meV_per_atom": 44, "magnetic_order": "none"}, "notes_on_the_results": {"notes": ["Within 1.5 eV of the Fermi level the density of states, per eV and atom and averaged over about 0.1 eV, is highest (2.19) at −1.45 eV. Within 1.5 eV of the Fermi level it is lowest (0.35) at +1.10 eV."]}, "run_times": {"this_property": ["Our DFT code, r²SCAN single point with density of states, 2 runs (9 atoms, 9×9×9 k-mesh, 17×17×17 k-mesh for the density of states): 41 to 49 s each on 16 vCPUs (AMD EPYC).", "Of these, the runs added for the analysis of the shells (methods run: r²SCAN) used 11 vCPU-minutes.", "Of these, the runs added for the analysis of the Fermi level (methods run: r²SCAN) used 13 vCPU-minutes.", "A calculation may also rest on runs that weren't added for it."]}}